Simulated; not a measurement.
{"property": "XPS core-level shifts at a defect", "host": "zinc-blende GaAs", "formula": "GaAs", "space_group": "F-43m", "defect": "Sn on a site of Ga next to a vacancy of As", "symbol": "Sn_Ga–v_As(+2)", "charge": 2, "series": ["Core-level shifts of Sn in zinc-blende GaAs", "Core-level shifts of the host's atoms around a guest on a site of Ga next to a vacancy of As in zinc-blende GaAs"], "method": "Every value is calculated by DFT, and not measured, in the plane-wave PAW program VASP 6.6.1. The cell has 216 sites, on a lattice from r²SCAN in our DFT code, with one mean-value k-point, a cutoff of 410 eV, a finer grid for the density than usual and the PAW files As_GW, Ga_GW and Sn_d. The Ga that gets a hole has Ga_d_GW instead, whose d shell is in the valence, both with the hole and without, but not in the relaxation or the table of atoms. The start is the lowest state of this charge in an earlier search of many sites, shapes and spins, in r²SCAN and HSE06. Its relaxation is in the meta-GGA r²SCAN, as a closed shell. That state's bonds, charges and core levels are used to choose at most three atoms, within 5.5 Å of the defect. On that structure, r²SCAN, the screened hybrid HSE06 and the GGA PBEsol give each one's binding energy as the difference of two total energies (ΔSCF), without and with a whole core hole. Its electron leaves the cell, the valence electrons relax, and the atoms and the other core electrons are held. The hole has no spin, and there is no spin–orbit coupling. Such an energy holds a constant of the PAW file, so only its shift is given, from a reference in the same supercell. Our own code aligns each cell with the perfect one by its far atoms' core levels, and takes out the potential of a charged defect's images, as Kumagai and Oba's point charges (Phys. Rev. B 89, 195205) in the crystal's calculated static permittivity. Bader charges are from critic2, with the smooth valence density summed in the whole density's basins, so they can differ from all-electron ones. The warm-ups start from neutral atoms' density, which in a charged cell draws a harmless warning from VASP's mixer (BRMIX).", "definitions": "A positive shift is to a higher binding energy. It's that between two peaks of one sample, with one Fermi level, in the limit of few defects. A defect that moves the Fermi level also moves all the peaks together, which isn't counted. A charged defect's own potential is counted, with no screening by free carriers or by a nearby defect of the other sign. The initial-state part is from the Kohn–Sham core level in the ground state, and the screening part is the rest, which is negative where the electrons screen the hole better than at the reference. The final state is the one that an SCF with a closed shell reached, and there are no satellites, widths or intensities. Few atoms lie beside a dilute defect, so a shift doesn't show that its peak could be seen. A small v is a vacancy.", "lab_check": "This method missed its lab check, whose mark was a mean miss of 25%. On 36 shifts of a host's atom with one or two known bonds changed, r²SCAN's mean miss was 0.63 eV, or 56% of the measured shifts' mean size (59% in HSE06 and 52% in PBEsol). Of the 34 that were measured at 0.3 eV or more, it gave 33 the right sign and 1 almost no shift, but it gave the smaller shift of Si–H in silicon the wrong sign. All are lines of O, C, Si, Ge or As, so no metal's line was checked, and none was measured at a lone defect in a bulk crystal. They are of the same bond at a surface, at an interface or in a film, where its strain, screening and charge differ. Our shift was too large in 13 of the 14 where our defect was charged (mostly O–H), and too small in 15 of the 22 where it was neutral. On 6 shifts between two forms of a guest, mostly in heavily doped or implanted samples, r²SCAN's mean miss was 2.55 eV (89%), with every sign right. Most of that miss is from two shifts in SiO₂ between forms of opposite charge, which it made about 2.5 times too large.", "known_error": "In our tests in r²SCAN, a cell about twice as large moved 35 shifts at 16 charged defects by a mean 0.02 eV (1.5% of their mean size) and at most 0.08, and 12 shifts at 6 neutral ones by a mean 0.04 eV (6%) and at most 0.15, at a deep defect in silicon. A cutoff of 600 eV with harder PAW files for the light elements moved 20 shifts by a mean 0.01 eV (0.7%). Like atoms' core levels in the perfect cells differ by up to 0.04 eV, and mostly by under 0.01, so a shift of under 0.1 eV means little. Searching 61 defects again, with three times the random moves, found a lower state at 7 of their 183 stable charges (4%).", "notes": ["With one k-point, atoms that should be alike beside a deep defect in silicon can differ in their places and shifts, and the most shifted of them is the one given. This host's narrow gap probably gives it the same error.", "This PAW file for As freezes the shallow 3d shell that holds the hole, which can put its shifts off, above all beside O or F. "], "lines": [{"line": "Sn 3d", "atom": "Sn1", "which": "the defect's own Sn", "neighbours_in_r²SCAN": "3 As at 2.69 to 2.70 Å", "Bader_charge_in_r²SCAN_e": 0.49, "against": "the line of Sn_Ga(+1) in the same crystal", "shift_eV": {"r²SCAN": -0.38, "HSE06": -0.35, "PBEsol": -0.32}, "agreement_between_methods": "The three methods agree on the sign. They span 0.06 eV, or 17% of their mean size.", "parts_in_r²SCAN_eV": {"initial_state": -0.35, "screening": -0.03}, "alignment_and_images_included_in_r²SCAN_eV": 0.11, "reference_sites_in_r²SCAN": [{"neighbours": "4 As at 2.60 Å", "Bader_charge_e": 0.81}]}, {"line": "As 3d", "atom": "As3", "which": "the As whose bonds the defect changes most, or one of several such, which is on or near a site of its own, 2.7 Å from the nearest part of the defect", "neighbours_in_r²SCAN": "3 Ga at 2.44 to 2.48 Å and 1 Sn at 2.70 Å", "Bader_charge_in_r²SCAN_e": -0.67, "against": "the line of As in the perfect crystal", "shift_eV": {"r²SCAN": 0.36, "HSE06": 0.36, "PBEsol": 0.35}, "agreement_between_methods": "The three methods agree on the sign. They span 0.01 eV, or 3% of their mean size.", "parts_in_r²SCAN_eV": {"initial_state": 0.44, "screening": -0.08}, "alignment_and_images_included_in_r²SCAN_eV": 0.3, "reference_sites_in_r²SCAN": [{"neighbours": "4 Ga at 2.45 Å", "Bader_charge_e": -0.67}]}, {"line": "Ga 2p", "atom": "Ga7", "which": "the Ga whose bonds the defect changes most, or one of several such, which is on or near a site of its own, 2.9 Å from the nearest part of the defect", "neighbours_in_r²SCAN": "3 As at 2.40 Å", "Bader_charge_in_r²SCAN_e": 0.61, "against": "the line of Ga in the perfect crystal", "note": "With the hole the lowest empty level lies only 0.19 eV in PBEsol above the highest filled one, at this k-point. So some charge may have fallen towards that hole, or another final state may lie close by, and this shift is less sure.", "shift_eV": {"r²SCAN": 0.89, "HSE06": 0.98, "PBEsol": 0.81}, "agreement_between_methods": "The three methods agree on the sign. They span 0.17 eV, or 19% of their mean size.", "parts_in_r²SCAN_eV": {"initial_state": 0.98, "screening": -0.09}, "alignment_and_images_included_in_r²SCAN_eV": 0.3, "reference_sites_in_r²SCAN": [{"neighbours": "4 As at 2.45 Å", "Bader_charge_e": 0.67}]}], "structure_in_r²SCAN": {"shape": "One Sn lies 0.62 Å from a 4-fold site of Ga, with 3 As at 2.69 to 2.70 Å. A 4-fold site of As is empty, 1.84 Å from the Sn.", "largest_force_eV_per_Å": 0.03, "triplet_above_the_closed_shell_at_this_structure_and_k_point_eV": 1.29, "references": {"Sn_Ga(+1)": "One Sn lies on a 4-fold site of Ga, with 4 As at 2.60 Å."}, "primitive_cell_Å": ["2.8340 -2.8341 0.0000", "-2.8340 0.0000 -2.8340", "2.8340 2.8341 0.0000"], "supercell_matrix": [[3, 6, 3], [3, 0, 3], [3, 0, -3]], "nearest_image_Å": 17}, "run_times": ["r²SCAN relaxation in VASP, with core levels and a triplet's single point, 2 runs (215 to 216 atoms): 1,182 to 1,858 s each on 16 vCPUs (AMD EPYC).", "r²SCAN relaxation of the perfect cell in VASP, with core levels (216 atoms): 655 s on 16 vCPUs (AMD EPYC).", "r²SCAN single point in VASP, and its Bader charges in critic2, 3 runs (215 to 216 atoms): 629 to 1,137 s each on 16 vCPUs (AMD EPYC).", "r²SCAN single points without a core hole and with each, in VASP, from a semilocal warm-up, 5 runs (215 to 216 atoms): 619 to 1,427 s each on 16 vCPUs (AMD EPYC).", "HSE06 single point without a core hole, in VASP, from a semilocal warm-up, 5 runs (215 to 216 atoms): 1,531 to 2,547 s each on 16 vCPUs (AMD EPYC, Intel Xeon).", "HSE06 single point with a core hole, in VASP, from a semilocal warm-up, 6 runs (215 to 216 atoms): 1,588 to 3,246 s each on 16 vCPUs (AMD EPYC, Intel Xeon).", "PBEsol single points without a core hole and with each, in VASP, from a semilocal warm-up, 5 runs (215 to 216 atoms): 412 to 829 s each on 16 vCPUs (AMD EPYC, Intel Xeon).", "PBEsol single point without a core hole, in VASP, from a semilocal warm-up (216 atoms): 140 s on 16 vCPUs (Intel Xeon)."]}